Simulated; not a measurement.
{"formula": "NbBe12", "space_group": "I4/mmm", "property": "Bader charges", "method": {"name": "r²SCAN, with Bader's analysis of the density", "program": "our DFT code", "known_error": "In our tests on over 100 crystals, our DFT code's and VASP's mean charges of an element differed by 0.01 e in the median, and by about 0.3 e at most, in perchlorates, where our DFT code's match a calculation with all the electrons."}, "notes": ["Sites are numbered by element in the order of the structure's list, and are given only where an element's atoms differ by 0.05 e or more.", "A Bader charge is not an oxidation state: in a salt it's usually smaller, and in an alloy it also counts how the atoms share the space.", "Our own script averages the atoms' charges, and gives any maximum of the density on a bond between two like atoms of a non-metal or metalloid to those atoms.", "Electrons between the atoms, as in an electride, count as an atom's unless the density has a maximum there."], "values": {"mean_charges_e": {"Nb": 0.64, "Be": 0.94}, "charges_of_unlike_sites_e": {"Be1": 1.15, "Be2": 0.75, "Be3": 0.91}, "mean_basin_volumes_Å3": {"Nb": 15.3, "Be": 4.4}, "electrons_outside_the_atoms_per_formula_unit": 11.88}, "structure": {"cell": {"a": 7.331, "c": 4.189}, "sites": [["Nb", "2a", 0, 0, 0], ["Be", "8f", 0.25, 0.25, 0.25], ["Be", "8i", 0.3522, 0, 0], ["Be", "8j", 0.2828, 0.5, 0]], "relaxed_in": "r²SCAN", "starting_structure": "a calculated one from the Materials Project"}, "ground_state": {"method": "r²SCAN", "program": "our DFT code", "energy_above_hull_meV_per_atom": 0, "magnetic_order": "none"}, "notes_on_the_results": {"notes": ["The density has maxima away from the nuclei, whose 11.88 electrons per formula unit belong to no atom.", "The basins leave out 39% of the cell, where the density is under 0.001 electrons per bohr³ or belongs to no atom."]}, "run_times": {"this_property": ["Our DFT code, r²SCAN single point with Bader charges (13 atoms, 768 k-points): 93 s on 4 vCPUs (AMD EPYC)."]}}